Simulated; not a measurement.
{"material": "amorphous La₀.₆Lu₀.₄O₁.₅ on monolayer MoS₂", "family": "amorphous insulators on monolayer channels", "design": {"channel": "MoS2", "host": "La", "guest": "Lu", "share": 0.4, "nitrogen": 0}, "what": "one periodic stack of partly crystallised La₀.₆Lu₀.₄O₁.₅ and monolayer MoS₂, with two interfaces", "formula": "La24Lu16Mo12H8O64S24", "method": "A stack is periodic, with one perfect trigonal prismatic sheet of 12 formula units between the two faces of a film of the insulator. The film was melted and quenched alone by the learned potential PET-MAD, with every mass set to 25 u, and four hydrogens on each face, which extra anions balance (two H₂O in an oxide). Restraints kept it within 21 Å, the anions apart, and each hydrogen on an anion near its face. That potential, with D3's dispersion, laid the sheet on the film and set the stack's height. Then r²SCAN+rVV10 relaxed its atoms for up to about eight steps at Γ, and r²SCAN at one other k-point lined up the sheet and the film's middle by the potentials at their atoms. The insulator's edges are medians over 6 cells of the glass alone, which PET-MAD quenched and r²SCAN relaxed. They are from PBE0 with 1/ε∞ of exact exchange, in one snapshot of PET-MAD's zero-point and 300 K vibrations. The sheet is cut from the 2H crystal, as r²SCAN+rVV10 relaxes that. Its edges are the free sheet's in HSE06, each moved as spin–orbit coupling moves r²SCAN's. The code is our DFT code, but for the crystal, the spin–orbit shifts and the glass's ε∞, which are VASP's.", "check_against_measurements": {"summary": "This method failed its check, against 20 barriers for holes by photoemission on MoS₂ and WS₂ of one or more layers. A change of insulator was 1.31 eV off (root mean square), where 0.5 was allowed and predicting no change gives 1.28. The values were 1.0 eV off, and the worst, one each of TiO₂ and ZnO, 2.5 eV. Three changes of channel on silica were 0.95 eV off, against 0.57. Six conduction edges by internal photoemission were from 0.4 eV too low to 1.4 eV too high. These figures are from before hydrogen was tethered to the anions in the melt. The channel's gap, which the barrier for electrons subtracts, is unchecked, as are the density, the permittivity and the bonds.", "properties": {}}, "caveats": ["The barriers rest on the dipoles of the film's faces, which the potential and the assumed amount of hydrogen set, and the standard errors leave that out. The potential feels no long-range field, and nothing keeps a film unpolarised. So a stack's barriers are for the film's middle, between faces whose own can differ by 2 eV. An insulator that is grown on a sheet may meet it quite differently, and its screening of the sheet's gap isn't included.", "A stack has a gap if r²SCAN gives it over 0.3 eV at its one k-point. The others are averaged in, and the mean is unsound if they are the majority.", "By our own rule, a cell is partly crystallised if its cations' strongest Bragg peak is over half a perfect crystal's. Glassy ones have 0.15 to 0.4 of it, and some lie between.", "The hybrid's gaps of these glasses can miss those of real films by about 2 eV either way. Silica's is 9.9 eV against a measured 8.9 (Afanas'ev and Stesmans, 2000).", "The quick quench leaves defects in some films, such as molecules of water, or silicon with under four anions."], "this_stack": {"electron_barrier_ev": 3.585, "hole_barrier_ev": -0.426, "r2scan_gap_at_one_k_point_ev": 0.711}, "mean_of_all_stacks": {"electron_barrier_ev": 3.672, "hole_barrier_ev": -0.515, "percent_with_a_gap": 87.5}, "partly_crystallised": true, "strongest_bragg_peak_of_the_cations": 0.517, "closest_pair_across_without_hydrogen": {"atoms": "S–O", "angstrom": 2.71}, "hydrogens_on_no_anion": 0, "oxygens_with_two_or_more_hydrogens": 0, "quench_ps": 15.3, "structure_from_learned_potential": {"lattice_angstrom": [[11.0, 0.0, 0.0], [-5.5, 9.526, 0.0], [0.0, 0.0, 23.813]], "sites_fractional": [["Mo", 0.1559, 0.6623, 0.0587], ["S", 0.8226, 0.3282, 0.994], ["S", 0.8243, 0.3293, 0.1247], ["Mo", 0.3198, 0.9932, 0.059], ["S", 0.9908, 0.6627, 0.9939], ["S", 0.9902, 0.6626, 0.1247], ["Mo", 0.1555, 0.1607, 0.0586], ["S", 0.8243, 0.8287, 0.9932], ["S", 0.8228, 0.8274, 0.1233], ["Mo", 0.3235, 0.4954, 0.0584], ["S", 0.9896, 0.1617, 0.9931], ["S", 0.9901, 0.1619, 0.1241], ["Mo", 0.4887, 0.8275, 0.0587], ["S", 0.156, 0.4957, 0.9935], ["S", 0.156, 0.4954, 0.1236], ["Mo", 0.4882, 0.3285, 0.0595], ["S", 0.1558, 0.9955, 0.9931], ["S", 0.1553, 0.9955, 0.1246], ["Mo", 0.6559, 0.6637, 0.0577], ["S", 0.3231, 0.3278, 0.9932], ["S", 0.3214, 0.3279, 0.1236], ["Mo", 0.8236, 0.9947, 0.0585], ["S", 0.489, 0.662, 0.9925], ["S", 0.49, 0.6612, 0.1243], ["Mo", 0.6569, 0.1624, 0.0598], ["S", 0.3229, 0.8289, 0.9931], ["S", 0.321, 0.8271, 0.1238], ["Mo", 0.8249, 0.4957, 0.0592], ["S", 0.4886, 0.1629, 0.996], ["S", 0.4869, 0.1593, 0.1241], ["Mo", 0.9904, 0.8289, 0.0589], ["S", 0.6556, 0.4939, 0.9938], ["S", 0.6577, 0.4994, 0.1226], ["Mo", 0.9894, 0.3279, 0.0589], ["S", 0.6557, 0.9964, 0.994], ["S", 0.657, 0.9951, 0.1239], ["La", 0.8506, 0.6779, 0.4341], ["La", 0.2018, 0.0904, 0.4757], ["O", 0.9129, 0.67, 0.3398], ["La", 0.8444, 0.8264, 0.5721], ["O", 0.7064, 0.4389, 0.3866], ["La", 0.1233, 0.3777, 0.3967], ["O", 0.3664, 0.208, 0.8319], ["O", 0.1267, 0.3224, 0.8591], ["O", 0.4711, 0.9229, 0.2413], ["O", 0.4437, 0.8086, 0.8188], ["O", 0.8657, 0.1969, 0.6691], ["O", 0.0782, 0.1553, 0.7589], ["O", 0.0982, 0.7133, 0.5478], ["O", 0.5194, 0.3167, 0.6031], ["Lu", 0.5402, 0.8452, 0.5562], ["O", 0.1556, 0.6771, 0.2647], ["O", 0.381, 0.5561, 0.3538], ["O", 0.9729, 0.1241, 0.3557], ["La", 0.4415, 0.0041, 0.3977], ["O", 0.2839, 0.4114, 0.2447], ["O", 0.8296, 0.4997, 0.6495], ["O", 0.6304, 0.3319, 0.2253], ["O", 0.8294, 0.2137, 0.8469], ["O", 0.6443, 0.569, 0.2839], ["O", 0.7594, 0.9102, 0.2501], ["Lu", 0.1846, 0.7088, 0.4646], ["O", 0.1735, 0.8856, 0.423], ["O", 0.2501, 0.2441, 0.3935], ["Lu", 0.2766, 0.7232, 0.7577], ["O", 0.0255, 0.4083, 0.5849], ["O", 0.1299, 0.6447, 0.6782], ["La", 0.8687, 0.1647, 0.5653], ["Lu", 0.3478, 0.0812, 0.7651], ["O", 0.5141, 0.0037, 0.5981], ["O", 0.3132, 0.0114, 0.3184], ["Lu", 0.9056, 0.5135, 0.562], ["O", 0.5196, 0.5146, 0.8477], ["O", 0.7191, 0.8904, 0.8699], ["O", 0.9161, 0.3486, 0.3497], ["O", 0.7431, 0.2878, 0.5361], ["Lu", 0.4793, 0.1276, 0.2594], ["La", 0.6182, 0.344, 0.8406], ["O", 0.4407, 0.8111, 0.6944], ["O", 0.9621, 0.9158, 0.4824], ["Lu", 0.6159, 0.0162, 0.8334], ["O", 0.7333, 0.9344, 0.5119], ["O", 0.7198, 0.4539, 0.7613], ["O", 0.1996, 0.87, 0.7511], ["La", 0.9526, 0.1008, 0.8438], ["La", 0.2617, 0.2103, 0.6229], ["O", 0.2903, 0.3223, 0.5341], ["O", 0.3923, 0.2509, 0.7111], ["Lu", 0.8635, 0.0179, 0.4366], ["La", 0.5405, 0.4701, 0.5277], ["O", 0.2858, 0.05, 0.5635], ["O", 0.2592, 0.4232, 0.6409], ["O", 0.017, 0.0853, 0.6022], ["O", 0.4224, 0.8581, 0.4808], ["O", 0.551, 0.1121, 0.7687], ["La", 0.2459, 0.8294, 0.616], ["O", 0.0677, 0.5411, 0.7822], ["Lu", 0.8126, 0.7809, 0.302], ["Lu", 0.2255, 0.4768, 0.551], ["La", 0.2914, 0.35, 0.7912], ["O", 0.341, 0.5607, 0.7471], ["La", 0.7474, 0.067, 0.3189], ["O", 0.5869, 0.576, 0.4424], ["O", 0.4727, 0.1895, 0.463], ["La", 0.947, 0.6576, 0.7239], ["Lu", 0.5144, 0.1604, 0.5487], ["La", 0.4846, 0.4085, 0.3694], ["La", 0.0061, 0.4433, 0.8655], ["La", 0.8029, 0.4434, 0.298], ["O", 0.9535, 0.8255, 0.6632], ["O", 0.2488, 0.7181, 0.3713], ["O", 0.0311, 0.9118, 0.2841], ["O", 0.3353, 0.6847, 0.5876], ["O", 0.7007, 0.0689, 0.4151], ["O", 0.7866, 0.6093, 0.5315], ["O", 0.5401, 0.1131, 0.8885], ["O", 0.9831, 0.2306, 0.4726], ["La", 0.0566, 0.4117, 0.6856], ["La", 0.5087, 0.731, 0.4214], ["O", 0.7129, 0.9195, 0.6272], ["Lu", 0.5046, 0.4315, 0.2267], ["O", 0.7662, 0.8284, 0.3816], ["O", 0.7369, 0.9638, 0.7643], ["O", 0.4024, 0.2703, 0.2831], ["La", 0.1595, 0.1392, 0.3007], ["La", 0.9144, 0.003, 0.6932], ["O", 0.5999, 0.6054, 0.6997], ["La", 0.5792, 0.7174, 0.7865], ["O", 0.6165, 0.1806, 0.3254], ["Lu", 0.4375, 0.628, 0.6578], ["O", 0.8403, 0.5266, 0.876], ["O", 0.5247, 0.8644, 0.3446], ["O", 0.2555, 0.5528, 0.4675], ["La", 0.7773, 0.3065, 0.4349], ["O", 0.5546, 0.6535, 0.5745], ["Lu", 0.3567, 0.7023, 0.3003], ["Lu", 0.6163, 0.4253, 0.6835], ["O", 0.9617, 0.5365, 0.4614], ["La", 0.6266, 0.0394, 0.687], ["Lu", 0.1316, 0.8111, 0.3305], ["H", 0.7737, 0.9187, 0.2103], ["H", 0.2284, 0.4143, 0.2141], ["H", 0.511, 0.91, 0.2075], ["H", 0.1526, 0.6993, 0.2259], ["H", 0.4943, 0.5198, 0.886], ["H", 0.8452, 0.584, 0.9074], ["H", 0.4419, 0.0775, 0.8943], ["H", 0.6954, 0.8544, 0.9075]]}, "structure_after_r2scan": {"lattice_angstrom": [[11.0, 0.0, 0.0], [-5.5, 9.526, 0.0], [0.0, 0.0, 23.813]], "sites_fractional": [["Mo", 0.1735, 0.7053, 0.0566], ["S", 0.8388, 0.371, 0.9931], ["S", 0.8401, 0.3703, 0.124], ["Mo", 0.3407, 0.0384, 0.056], ["S", 0.0055, 0.7037, 0.9918], ["S", 0.009, 0.706, 0.1234], ["Mo", 0.1734, 0.2039, 0.0564], ["S", 0.8425, 0.8715, 0.9918], ["S", 0.842, 0.8723, 0.122], ["Mo", 0.3409, 0.5384, 0.0564], ["S", 0.0064, 0.2041, 0.9908], ["S", 0.007, 0.2039, 0.1227], ["Mo", 0.5068, 0.872, 0.0563], ["S", 0.1732, 0.5378, 0.9912], ["S", 0.1737, 0.5384, 0.1219], ["Mo", 0.5074, 0.3713, 0.0586], ["S", 0.1735, 0.0378, 0.9907], ["S", 0.1748, 0.0385, 0.1226], ["Mo", 0.6739, 0.7056, 0.0569], ["S", 0.3422, 0.3712, 0.9913], ["S", 0.3384, 0.3703, 0.1221], ["Mo", 0.8406, 0.0385, 0.0566], ["S", 0.5076, 0.7049, 0.9908], ["S", 0.5068, 0.7055, 0.1223], ["Mo", 0.6726, 0.2041, 0.058], ["S", 0.34, 0.8716, 0.9904], ["S", 0.3402, 0.8716, 0.1219], ["Mo", 0.8405, 0.5381, 0.0585], ["S", 0.5087, 0.2089, 0.9925], ["S", 0.5049, 0.2015, 0.1234], ["Mo", 0.0085, 0.8715, 0.0573], ["S", 0.674, 0.5376, 0.9926], ["S", 0.6738, 0.5407, 0.1239], ["Mo", 0.0063, 0.3703, 0.0572], ["S", 0.6739, 0.0395, 0.9912], ["S", 0.6742, 0.0372, 0.1223], ["La", 0.8394, 0.6535, 0.4349], ["La", 0.1911, 0.0706, 0.4804], ["O", 0.9077, 0.6578, 0.3396], ["La", 0.8382, 0.8079, 0.5709], ["O", 0.7053, 0.4248, 0.3907], ["La", 0.1186, 0.3717, 0.4001], ["O", 0.3624, 0.186, 0.8361], ["O", 0.1192, 0.3049, 0.859], ["O", 0.5118, 0.9776, 0.2272], ["O", 0.4386, 0.7917, 0.8234], ["O", 0.859, 0.1811, 0.6706], ["O", 0.0742, 0.1619, 0.7516], ["O", 0.0923, 0.6971, 0.5473], ["O", 0.512, 0.2983, 0.6068], ["Lu", 0.5323, 0.8303, 0.5553], ["O", 0.1707, 0.6844, 0.2567], ["O", 0.3626, 0.5157, 0.3585], ["O", 0.9409, 0.0801, 0.349], ["La", 0.4328, 0.9903, 0.3987], ["O", 0.3293, 0.4992, 0.2371], ["O", 0.8211, 0.4911, 0.6485], ["O", 0.6225, 0.3365, 0.2232], ["O", 0.8171, 0.2042, 0.8509], ["O", 0.6371, 0.5538, 0.2931], ["O", 0.7228, 0.8721, 0.2478], ["Lu", 0.175, 0.686, 0.464], ["O", 0.1742, 0.8637, 0.4199], ["O", 0.2291, 0.2135, 0.3977], ["Lu", 0.2722, 0.7079, 0.7611], ["O", 0.0217, 0.3914, 0.5869], ["O", 0.1287, 0.6271, 0.6816], ["La", 0.8624, 0.149, 0.5659], ["Lu", 0.3454, 0.0644, 0.7677], ["O", 0.5084, 0.9874, 0.599], ["O", 0.2993, 0.0004, 0.3167], ["Lu", 0.9001, 0.4948, 0.562], ["O", 0.5313, 0.5019, 0.8466], ["O", 0.7195, 0.8805, 0.8725], ["O", 0.8978, 0.3186, 0.3466], ["O", 0.7352, 0.2712, 0.5375], ["Lu", 0.467, 0.1299, 0.2595], ["La", 0.6215, 0.3237, 0.8383], ["O", 0.4426, 0.7987, 0.7002], ["O", 0.9547, 0.8975, 0.4812], ["Lu", 0.6042, 0.9977, 0.8396], ["O", 0.7253, 0.9178, 0.511], ["O", 0.7215, 0.4441, 0.7619], ["O", 0.1933, 0.8539, 0.7555], ["La", 0.94, 0.0905, 0.8351], ["La", 0.2561, 0.1944, 0.6264], ["O", 0.2817, 0.3018, 0.5368], ["O", 0.3928, 0.2403, 0.7165], ["Lu", 0.8525, 0.9969, 0.435], ["La", 0.5346, 0.4537, 0.5309], ["O", 0.2797, 0.0332, 0.5671], ["O", 0.2628, 0.4116, 0.6437], ["O", 0.012, 0.0705, 0.6013], ["O", 0.4139, 0.836, 0.4785], ["O", 0.5489, 0.0988, 0.7749], ["La", 0.2367, 0.8135, 0.6163], ["O", 0.0631, 0.5273, 0.7865], ["Lu", 0.8035, 0.7687, 0.3048], ["Lu", 0.2231, 0.4621, 0.5545], ["La", 0.2925, 0.3361, 0.7919], ["O", 0.3402, 0.5467, 0.7506], ["La", 0.7282, 0.0542, 0.3154], ["O", 0.572, 0.5486, 0.4436], ["O", 0.4658, 0.1747, 0.4635], ["La", 0.9458, 0.6443, 0.7219], ["Lu", 0.5076, 0.1451, 0.5509], ["La", 0.4717, 0.3739, 0.3751], ["La", 0.0043, 0.4304, 0.8683], ["La", 0.7949, 0.4316, 0.3018], ["O", 0.9644, 0.818, 0.661], ["O", 0.1947, 0.6455, 0.3685], ["O", 0.0185, 0.8861, 0.2786], ["O", 0.3319, 0.6715, 0.5904], ["O", 0.6818, 0.0382, 0.4099], ["O", 0.7802, 0.5911, 0.5317], ["O", 0.5169, 0.0837, 0.8956], ["O", 0.9629, 0.2101, 0.4699], ["La", 0.0566, 0.3901, 0.6885], ["La", 0.506, 0.7119, 0.4202], ["O", 0.7074, 0.905, 0.629], ["Lu", 0.504, 0.4434, 0.2308], ["O", 0.7491, 0.7999, 0.3851], ["O", 0.7367, 0.9571, 0.7676], ["O", 0.3757, 0.2688, 0.2767], ["La", 0.1423, 0.1058, 0.3077], ["La", 0.9065, 0.9842, 0.6902], ["O", 0.604, 0.6003, 0.7018], ["La", 0.5768, 0.7057, 0.787], ["O", 0.5965, 0.1789, 0.3274], ["Lu", 0.438, 0.6198, 0.6596], ["O", 0.8314, 0.5049, 0.8872], ["O", 0.4935, 0.8317, 0.338], ["O", 0.2504, 0.5345, 0.4703], ["La", 0.771, 0.2835, 0.4367], ["O", 0.5512, 0.6409, 0.5752], ["Lu", 0.3288, 0.6497, 0.3028], ["Lu", 0.6134, 0.4157, 0.6847], ["O", 0.955, 0.5103, 0.4636], ["La", 0.6219, 0.0275, 0.6888], ["Lu", 0.126, 0.7876, 0.3287], ["H", 0.7719, 0.9031, 0.2126], ["H", 0.2675, 0.4873, 0.2063], ["H", 0.5456, 0.9141, 0.219], ["H", 0.1855, 0.729, 0.2206], ["H", 0.5037, 0.5035, 0.885], ["H", 0.8366, 0.5948, 0.8869], ["H", 0.4257, 0.0758, 0.8903], ["H", 0.6981, 0.8414, 0.9098]]}, "definitions": "The barrier for holes is the channel's valence edge less the insulator's, and that for electrons is the insulator's conduction edge less the channel's. By our own rule, the glass's valence edge passes over one filled level for every 20 anions, which in oxides usually puts it 0.2 to 0.7 eV under the highest, and with nitrogen can put it further. Its conduction edge passes over up to as many empty levels that are spread over fewer than ten atoms.", "run_times": ["r²SCAN and HSE06 on the channel in our DFT code, 2 runs (3 to 12 atoms): 8 to 30 s each on 16 vCPUs (AMD EPYC, Intel Xeon).", "melt, quench and vibrations of the glass with PET-MAD, 6 runs (95 atoms): 1,756 to 2,484 s each on 4 vCPUs (AMD EPYC).", "r²SCAN relaxation of the glass in our DFT code, 6 runs (95 atoms): 167 to 783 s each on 16 vCPUs (AMD EPYC).", "levels of the glass in our DFT code, once with HSE06 and twice with dielectric-dependent PBE0, 6 runs (95 atoms): 409 to 747 s each on 16 vCPUs (AMD EPYC, Intel Xeon).", "melt and quench of the film with PET-MAD, 16 runs (112 atoms): 1,248 to 2,432 s each on 4 vCPUs (AMD EPYC).", "relaxation of the sheet on the film with PET-MAD and D3, 16 runs (148 atoms): 366 to 640 s each on 4 vCPUs (AMD EPYC).", "r²SCAN+rVV10 relaxation of the stack in our DFT code, 16 runs (148 atoms): 103 to 236 s each on 16 vCPUs (AMD EPYC, Intel Xeon)."]}